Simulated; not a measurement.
{"material": "amorphous Si₉₂H₈ at 2.207 g/cm³", "nominal_atomic_percent": {"H": 8.0, "Si": 92.0}, "how_its_cells_were_made": "Learned potentials (NEPs) cooled 6 melts of about 105 atoms (starting temperature 2200 to 2500 K) at 5.3 to 340 K/ps, at the stated density. Of several coolings of each, the amorphous one of lowest energy was annealed by the learned potential PET-MAD. The amorphous ones were 5 from NEP89 and 1 from the NEP fitted to PBEsol. VASP, in r²SCAN+rVV10 without spin, then relaxed each glass's atoms at 0 K. Springs hindered gas molecules from forming while it was hot. The density is an input. So fast a quench leaves far more dangling bonds than a real film has, and the composition may really crystallise or unmix.", "cell": "Number 1 of 6. One cell's values scatter about the glass's.", "atoms_in_the_cell": {"H": 8, "Si": 96}, "structure": {"method": "A learned potential's quench, last relaxed in r²SCAN+rVV10 by our DFT code.", "cubic_cell_side_angstrom": 12.672, "positions_angstrom": {"H": [[1.24, 4.08, 4.56], [1.8, 5.24, 6.59], [2.0, 9.3, 5.5], [4.41, 7.41, 4.45], [3.4, 6.61, 3.0], [1.54, 7.35, 6.91], [0.44, 6.59, 3.82], [6.33, 3.39, 1.59]], "Si": [[5.14, 6.87, 5.63], [12.32, 11.04, 7.93], [2.76, 4.44, 9.37], [1.43, 7.64, 11.08], [11.14, 1.64, 7.74], [11.53, 1.84, 3.84], [11.14, 9.78, 9.37], [4.0, 3.22, 7.62], [2.44, 8.09, 7.84], [2.82, 12.53, 12.6], [8.11, 2.88, 4.28], [1.01, 11.03, 0.01], [0.32, 2.79, 11.56], [3.1, 6.76, 9.67], [5.95, 0.1, 2.97], [9.24, 3.63, 0.49], [5.25, 10.37, 5.8], [11.26, 7.57, 8.61], [4.56, 8.55, 7.07], [7.77, 0.59, 4.38], [8.13, 0.03, 9.79], [11.25, 8.91, 0.15], [8.81, 7.42, 11.45], [8.11, 10.71, 1.07], [2.78, 10.89, 3.04], [5.15, 10.59, 3.47], [0.94, 4.16, 6.03], [1.84, 1.03, 9.01], [9.05, 7.03, 9.15], [11.12, 3.85, 8.48], [2.54, 0.5, 2.24], [6.21, 7.25, 1.5], [4.5, 8.63, 0.06], [4.2, 1.62, 3.57], [11.14, 4.92, 1.07], [6.38, 12.18, 0.65], [5.98, 2.96, 11.15], [7.73, 3.26, 7.93], [1.56, 1.97, 6.75], [7.65, 3.77, 2.2], [3.69, 3.69, 11.47], [8.66, 9.51, 4.49], [4.65, 11.05, 12.2], [2.4, 1.74, 11.21], [7.36, 6.29, 5.13], [0.26, 9.7, 10.94], [10.25, 5.74, 3.07], [11.12, 7.08, 6.27], [5.71, 9.0, 9.04], [10.31, 3.77, 4.43], [7.05, 9.32, 2.67], [6.8, 6.44, 11.98], [5.78, 2.41, 8.89], [9.38, 1.44, 12.49], [11.46, 1.03, 11.37], [12.04, 12.56, 0.66], [1.47, 9.97, 8.82], [6.15, 0.12, 8.59], [3.59, 11.84, 6.52], [0.38, 4.26, 9.76], [0.57, 3.76, 0.99], [7.03, 4.11, 5.88], [7.87, 6.01, 2.84], [4.32, 5.71, 2.23], [2.99, 11.66, 8.76], [12.28, 0.32, 9.25], [4.98, 11.14, 9.81], [7.21, 1.02, 11.76], [7.56, 10.39, 6.35], [12.33, 6.37, 10.36], [8.99, 10.5, 9.84], [5.09, 7.51, 10.72], [7.83, 4.4, 11.41], [8.97, 4.66, 9.31], [9.92, 0.13, 3.56], [7.92, 8.98, 8.28], [7.51, 12.65, 6.65], [8.92, 1.24, 7.96], [9.12, 9.64, 11.98], [4.72, 4.58, 5.89], [2.37, 7.62, 0.5], [9.8, 12.36, 1.33], [11.33, 4.73, 6.34], [0.4, 1.57, 2.07], [2.7, 5.07, 0.62], [11.84, 9.2, 2.51], [10.92, 6.65, 12.19], [10.72, 10.65, 4.04], [3.65, 1.43, 5.91], [11.79, 7.3, 3.96], [8.88, 7.76, 6.03], [1.92, 10.76, 5.21], [1.41, 9.46, 1.75], [4.51, 3.93, 3.69], [12.31, 1.0, 5.84], [12.34, 11.33, 5.64]]}}, "density": {"method": "It's an input.", "g_per_cm3": 2.21}, "pressure": {"method": "The static pressure at that density, in r²SCAN+rVV10 by our DFT code.", "known_error": "It was within 1.5 GPa of VASP's in 19 films. It depends on the quench, and isn't a prediction of a deposited film's stress.", "gpa": 0.3}, "thermal_conductivity": {"method": "Calculated by the harmonic theory of Allen and Feldman, in r²SCAN+rVV10 without spin, by our plane-wave PAW DFT code. That relaxed the cell's atoms again at its volume, to 0.003 eV/Å, and found its force constants by perturbation theory, at 500 eV and the k-point (¼, ¼, ¼). They were interpolated to 4×4×4 wavevectors. The long-ranged forces of the Born charges are left out in this cell, where the filled and empty levels at that k-point, which may be a defect's, lie within 0.5 eV, and the levels there are smeared by 0.05 eV. A mode's diffusivity sums its couplings to the others by the heat flux, and we gave that sum's delta function a Gaussian's standard deviation of 1.1 meV, which is four spacings of the lower half of the modes. The modes have Bose–Einstein statistics, and the structure is frozen at every temperature. Anharmonicity, the long free paths of sound waves, any electrons' heat and a film's interfaces are left out.", "known_error": "It failed its check, and can read far too low. For 17 films of silicon nitride, silicon and carbon at room temperature, it gave a median 0.7 of the measured value, and 0.4 to 1.0 for eight in ten. It told them apart no better than one constant does. Hydrogenated silicon came out at a third of the measured value, and a bulk diamond-like carbon at under a tenth. Three carbon films read 0.8 to 1.5 at room temperature, and 0.4 to 0.9 at 100 K.", "cautions": ["Some of these results are doubtful; see the notes after them."], "at_300_k_w_per_m_k": 0.709, "along_x_y_and_z_at_300_k_w_per_m_k": [0.672, 0.724, 0.732], "by_temperature_w_per_m_k": {"100 K": 0.432, "150 K": 0.564, "200 K": 0.639, "250 K": 0.682, "300 K": 0.709, "400 K": 0.739, "500 K": 0.754, "600 K": 0.763}, "notes_on_the_results": {"cautions": ["In this cell, halving or doubling the Gaussian changes the value at 300 K by 11%.", "In this cell, halving or doubling the Gaussian changes the value at 100 K by 16%."]}}, "run_times": ["r²SCAN+rVV10 relaxation, perturbation theory and Allen–Feldman sums in our DFT code (104 atoms): 1,365 s on 16 vCPUs (AMD EPYC)."]}